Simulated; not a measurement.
{"formula": "Cr4OF11", "space_group": "C2", "property": "band gap", "method": {"name": "HSE06, without phonons or spin–orbit coupling", "program": "dft", "known_error": "In our tests on 44 magnetic insulators of 3d metals, HSE06 missed the measured gap, mostly an edge of absorption, by 0.7 eV on average, and was usually too wide."}, "notes": ["Whether the gap is direct is left open, since the calculated cell is nearly 2 copies of a smaller one, whose bands it folds together.", "Excitations within a partly filled d shell can absorb light far below this gap.", "The remaining notes are on the crystal's structure and ground state.", "r²SCAN+U can choose the wrong magnetic order, or give one to a crystal that really has none."], "caution": "The crystal's structure or ground state is in some doubt; see the notes after the results.", "structure": {"cell": {"a": 9.2, "b": 4.928, "c": 8.45, "beta": 107.16}, "sites": [["Cr", "4c", 0.1173, 0, 0.8832], ["Cr", "4c", 0.1266, 0.4956, 0.3734], ["O", "2a", 0, 0.1302, 0], ["F", "2b", 0, 0.6261, 0.5], ["F", "4c", 0.0006, 0.1794, 0.3133], ["F", "4c", 0.0011, 0.6799, 0.1815], ["F", "4c", 0.2467, 0.8687, 0.7528], ["F", "4c", 0.2496, 0.3122, 0.5655], ["F", "4c", 0.2498, 0.8099, 0.0656]], "relaxed_in": "r²SCAN+U (U = 1 eV on Cr)", "starting_structure": "a calculated one from the Alexandria database"}, "values": {"band_gap_eV": 2.71, "gap_type": null, "least_direct_gap_eV": null, "sizes_of_the_largest_moments_within_atomic_spheres_μB": {"Cr": 2.43, "O": 0.48}}, "ground_state": {"method": "r²SCAN+U", "program": "dft", "energy_above_hull_meV_per_atom": 28, "band_gap_eV": 1.06, "magnetic_order": "ferromagnetic", "kind_of_order_is_decided_in_this_method": false}, "notes_on_the_results": {"notes": ["The remaining notes are on the crystal's structure and ground state.", "The magnetic order is undecided, since the runs disagree on how the lowest states rank."]}, "run_times": {"this_property": ["HSE06 single point with band energies (16 atoms, 50 k-points, bands at 5 k-points, spin-polarised): 42 s on 16 vCPUs (Intel Xeon)."]}}